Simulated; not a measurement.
{"formula": "CuC4N2H4Cl2", "space_group": "C2/m", "property": "electronic permittivity and Born charges", "method": {"name": "HSE06 perturbation theory, with the ions held, on the structure from r²SCAN+rVV10, in its magnetic order and averaged over that order's domains", "program": "dft", "known_error": "In our tests of HSE06 on 15 magnetic insulators, beside four in which it gave no value or didn't finish, the electronic permittivity was typically 6% from the measured one, and no crystal's mean error was much over 10%, except in two compounds of Eu, whose values were 20 and 51% too high, but no tested crystal was molecular or hydrogen-bonded or was made of layers or chains."}, "notes": ["The indices and the reflectance, at normal incidence, hold well below the gap and above the vibrations, and the polarisability is by Clausius and Mossotti's relation. A single permittivity is a mean over directions, and the single index and the reflectance follow from the mean electronic permittivity. The principal indices are listed lowest first, and the birefringence is their spread.", "Tensors have x along a and y in the plane of a and b, and a Born tensor is that of the atom at its site's listed position, with a row for each direction of the field.", "The structure's stability wasn't tested in HSE06.", "The remaining notes are on the crystal's structure and ground state.", "r²SCAN binds monovalent Cu in halides too weakly against divalent Cu and the metal, by 0.3 to 0.5 eV for each Cu atom in our tests against measurement. So it makes the real CuCl, CuBr and CuI unstable, and halides with less Cu too stable.", "Without a U, the gap in r²SCAN+rVV10 of a compound with moments on an open d shell can be several times too narrow.", "r²SCAN+rVV10 can choose the wrong magnetic order, or give one to a crystal that really has none."], "caution": "Some of these results are doubtful; see the notes after them.", "values": {"electronic_permittivity": 3.41, "refractive_index": 1.85, "principal_refractive_indices": [1.723, 1.873, 1.936], "birefringence": 0.213, "reflectance_below_the_gap": 0.088, "electronic_polarisability_Å3_per_formula_unit": 15.5, "electronic_permittivity_tensor": [[3.5, 0, 0.08], [0, 3.75, 0], [0.08, 0, 2.98]], "born_charges_e": [{"site": "Cu", "mean": 1.85, "tensor": [[1.46, 0, 0.2], [0, 2.12, 0], [0.05, 0, 1.99]]}, {"site": "C", "mean": 0.01, "tensor": [[-0.06, -0.83, 0.05], [0.17, -0.01, -0.09], [0.05, 0.12, 0.09]]}, {"site": "N", "mean": -0.25, "tensor": [[0.13, 0, -0.05], [0, -0.63, 0], [0.03, 0, -0.26]]}, {"site": "H", "mean": 0.22, "tensor": [[0.23, 0.08, -0.01], [-0.02, 0.22, 0.03], [-0.03, 0.08, 0.21]]}, {"site": "Cl", "mean": -1.13, "tensor": [[-1.21, 0, -0.12], [0, -0.85, 0], [-0.11, 0, -1.34]]}]}, "structure": {"cell": {"a": 11.844, "b": 6.785, "c": 3.653, "beta": 96.85}, "sites": [["Cu", "2a", 0, 0, 0], ["C", "8j", 0.0922, 0.3979, 0.9353], ["N", "4g", 0, 0.2964, 0], ["H", "8j", 0.1664, 0.316, 0.8782], ["Cl", "4i", 0.1523, 0, 0.4487]], "relaxed_in": "r²SCAN+rVV10", "starting_structure": "a measured one from the Crystallography Open Database"}, "ground_state": {"method": "r²SCAN+rVV10", "program": "dft", "energy_above_hull_meV_per_atom": 218, "magnetic_order": "antiferromagnetic"}, "notes_on_the_results": {"notes": ["Light that passes straight through the layers has indices of 1.723 and 1.936, which differ by 0.213.", "Where the gap without exact exchange is narrow or closed, as it is here, HSE06's electronic permittivity can be far off."]}, "run_times": {"this_property": ["HSE06 single point (26 atoms, 36 k-points, spin-polarised): 37 s on 16 vCPUs (AMD EPYC).", "HSE06 DFPT permittivity and Born charges with their ground state (26 atoms, 36 k-points, further k-points of its own for the field's response, spin-polarised): 5.2 min on 32 vCPUs (AMD EPYC).", "Together these used 2.9 vCPU-hours."]}}